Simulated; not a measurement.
{"formula": "Sb2Se3", "space_group": "Pnma", "property": "the gap and the moments in a hybrid functional", "method": {"name": "a hybrid functional, starting from the crystal as relaxed in r²SCAN+rVV10", "program": "dft", "settings": {"hybrid": "r2SCAN0"}, "run_in": "r²SCAN0", "as_run": ["The DFT code calculated the crystal as relaxed in r²SCAN+rVV10, with no atom moved, in r²SCAN0, which has 25% exact exchange at every range, with the rest of exchange and correlation from r²SCAN."], "in_general": "Bands and any moments are made self-consistent in the hybrid from the ground state's magnetic order, with atoms held and without spin–orbit coupling. The less a crystal screens, the more exact exchange it needs. In our tests against 125 nonmagnetic solids' measured gaps, HSE06 was mostly nearer where PBE0 gave under 5 eV, which averaged 0.5 too wide. PBE0 was nearer above. Beyond 6.5 eV both fell short. The DFT code gives the levels and the moments, and our own scripts find the band edges among them."}, "notes": ["The DFT code calculated the crystal as relaxed in r²SCAN+rVV10, with no atom moved, in r²SCAN0, which has 25% exact exchange at every range, with the rest of exchange and correlation from r²SCAN."], "structure": {"cell": {"a": 12.01, "b": 3.989, "c": 11.599}, "sites": [["Sb", "4c", 0.0302, 0.25, 0.1708], ["Sb", "4c", 0.3551, 0.25, 0.9615], ["Se", "4c", 0.053, 0.25, 0.6287], ["Se", "4c", 0.2105, 0.25, 0.306], ["Se", "4c", 0.372, 0.25, 0.5541]], "relaxed_in": "r²SCAN+rVV10", "starting_structure": "a measured one from the Crystallography Open Database"}, "values": {"band_gap_by_r²SCAN0_in_eV": 2.1}, "notes_on_the_results": {"notes": ["Band gap (r²SCAN0): 2.10 eV, indirect, from a point near k = (0, 0, 0.18) to a point near k = (0, 0, 0.33). At their nearest, the two edges' k-points lie 0.08 Å⁻¹ apart. The least direct gap is 2.13 eV, at a point near k = (0, 0, 0.22). r²SCAN+rVV10's own gap is 1.11 eV, and its least direct gap is 1.14 eV. Here k is in the reciprocal axes of the conventional cell."]}, "run_times": {"this_calculation": ["r²SCAN0 single point with band energies (20 atoms, 32 k-points, bands at 4 k-points): 5.6 min on 32 vCPUs (AMD EPYC)."]}}